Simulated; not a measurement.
{"formula": "Bi3Ga5O12", "space_group": "Ia-3d", "property": "point defect", "of": {"defect": "F on O's site"}, "method": {"name": "HSE06 supercell at one k-point, with the atoms held where r²SCAN left them after a search in PBEsol, and corrected for its size", "program": "VASP 6.6.1, with our DFT code for the band gap and the permittivities, and pydefect 0.10.1 for the correction"}, "notes": ["Charges from +1 to −1 were calculated, in a supercell of 80 atoms whose images lie 10.9 Å apart. There, at one mean-value k-point, away from Γ, VASP relaxed twelve defect structures with PBEsol, and then, with r²SCAN, the best at each charge that the defect held. A relaxation stops, often at its first step in the second functional, once it is predicted to gain under 4 meV more in the first or 8 meV in the second, and that gain is counted. One that runs out of steps may have up to 50 meV left. The size correction (after Kumagai and Oba) uses a static permittivity of 54.", "Only the nearest neighbours are listed, so longer bonds may be left out.", "In such a compound of Bi, HSE06's gap may be too wide as well as too narrow, and the levels' depths err with it.", "The remaining notes are on the crystal's structure and ground state.", "With spin–orbit coupling a gap in r²SCAN is usually too narrow, so it needn't be nearer the real one than the gap without."], "caution": "Some of these results are doubtful; see the notes after them.", "values": {"host_band_gap_eV": 4.41, "stable_charges": null, "transition_levels": [{"charges": "+1/-1", "above_valence_band_eV": null, "below_conduction_band_eV": null}]}, "structure": {"cell": {"a": 12.534}, "sites": [["Bi", "24c", 0.125, 0, 0.25], ["Ga", "16a", 0, 0, 0], ["Ga", "24d", 0.375, 0, 0.25], ["O", "96h", 0.0311, 0.0514, 0.6478]], "relaxed_in": "r²SCAN", "starting_structure": "a calculated one from the Alexandria database"}, "ground_state": {"method": "r²SCAN", "program": "our DFT code", "energy_above_hull_meV_per_atom": 25, "magnetic_order": "none"}, "notes_on_the_results": {"notes": ["VASP then ran HSE06 on two of the defect's structures and on the perfect cell, with the atoms held. Those are the states that were stable in r²SCAN or might become so, and the hybrid hasn't tested any other charge. The valence-band top is the perfect cell's highest level, moved by r²SCAN's step from its k-point to the true top, and the gap of 4.4 eV is HSE06's by our DFT code. These values leave out spin–orbit coupling, which narrows the ground state's gap by 0.59 eV.", "As the Fermi level rises through the gap, the defect's charge seems to go from +1 to −1. (+1/−1) isn't settled: at a charge of 0, the search for a trapped electron found only one that has at most a quarter of its orbital on any one atom, and whose depth this method can't give. Such a carrier can still be a small polaron that one atom shares with its neighbours. By r²SCAN or r²SCAN+rVV10, with the self-interaction taken out, most that we examined had over two thirds of their orbital on seven atoms. Whatever that state's energy, the charges +1 and −1 cross 3.71 eV above the valence-band top and 0.70 eV below the conduction-band bottom, so the donor level is at least that deep. The charge of −1 may not be stable at all, since the state at a charge of 0 may lie lower.", "Counting from the valence-band top, the study from r²SCAN's energies, in the same gap, has (+1/−1) unsettled at 3.63 eV.", "At a charge of +1, it has 2 Ga at 1.92 to 2.17 Å, where O had 2 Ga at 1.86 to 2.00 Å and 1 Bi at 2.43 Å (of which 1 Bi is now 2.65 Å away). At a charge of −1, it has 3 Ga at 2.02 to 2.37 Å and 1 O at 2.35 Å, where O had 2 Ga at 1.86 to 2.00 Å and 1 Bi at 2.43 Å (of which 1 Bi is now 3.26 Å away), and lies 1.0 Å off the site.", "The remaining notes are on the crystal's structure and ground state.", "The ground state's band edges weren't searched for again with spin–orbit coupling, so its gap with that may be too wide.", "Without spin–orbit coupling, a wide gap in r²SCAN of an oxide of Bi is typically within about 10% of the measured edge of absorption."], "on_the_method": {"known_error": "Twenty donors' levels were 0.13 eV from measured ones on average, but the eight deeper than 0.1 eV were 0.3 off and the worst 1.2."}}, "run_times": {"this_property": ["Our DFT code, r²SCAN single point (80 atoms, 3×3×3 k-mesh): 11 s on 16 vCPUs (AMD EPYC).", "Our DFT code, HSE06 single point with band energies (80 atoms, 2×2×2 k-mesh, bands at 2 k-points): 6.7 min on 32 vCPUs (Intel Xeon).", "Our DFT code, r²SCAN single point with band energies (80 atoms, 3×3×3 k-mesh, bands at 4 k-points): 14 s on 16 vCPUs (AMD EPYC).", "Our DFT code, r²SCAN DFPT Γ-point phonons, permittivity and Born charges with their ground state (80 atoms, 3×3×3 k-mesh, further k-points of its own for the field's response): 8.0 min on 16 vCPUs (AMD EPYC).", "pydefect, finite-size charge corrections, 17 runs: 2 to 3 s each on 4 vCPUs (AMD EPYC), summing to 38 s.", "Its runs, timed or not, include those on the perfect crystal, and the semilocal search for the defect's structures."]}}